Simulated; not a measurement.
{"formula": "K2Cu2Cl5", "space_group": "Ima2", "property": "electric field gradients and quadrupole couplings", "method": {"name": "r²SCAN+U+rVV10 (U = 3 eV on Cu)", "program": "dft", "known_error": "In our tests on 74 crystals, none a known magnet or with a U, 83 quadrupole couplings lay typically 10% from the measured ones, but small ones can be far off, and in four salts with nearly degenerate d orbitals Fe's Mössbauer splittings were mostly 1.6 to 3 times too large."}, "notes": ["The gradients are those of the magnetic state, whose order, uneven filling of the orbitals or slight distortion can give a site a gradient or an asymmetry that the structure's symmetry forbids. An NQR line leaves out the hyperfine field of that order, which would split it.", "The remaining notes are on the crystal's structure and ground state.", "r²SCAN+U+rVV10 can choose the wrong magnetic order, or give one to a crystal that really has none."], "caution": "Some of these results are doubtful; see the notes after them.", "structure": {"cell": {"a": 20.353, "b": 6.573, "c": 6.585}, "sites": [["K", "8c", 0.1087, 0.005, 0], ["Cu", "4a", 0, 0, 0.4974], ["Cu", "4b", 0.25, 0.5829, 0.0436], ["Cl", "4b", 0.25, 0.5921, 0.4028], ["Cl", "8c", 0.001, 0.7494, 0.2479], ["Cl", "8c", 0.1451, 0.011, 0.4864]], "relaxed_in": "r²SCAN+U+rVV10 (U = 3 eV on Cu)", "starting_structure": "a calculated one from the Alexandria database"}, "values": {"sites": null}, "ground_state": {"method": "r²SCAN+U+rVV10", "program": "dft", "energy_above_hull_meV_per_atom": 17, "magnetic_order": "ferromagnetic", "kind_of_order_is_decided_in_this_method": false}, "notes_on_the_results": {"notes": ["The gradients are for atoms at rest. Vzz is the tensor's principal value of largest size, in 10²¹ V/m², and η its asymmetry. C_Q is the size of eQVzz/h, for ⁶³Cu, which has spin 3/2 and Q = −220 mb (Stone, IAEA, INDC(NDS)-0833, 2021). A site's number counts its element's sites in the structure's order. None is given as a value, since a gradient at Cu didn't settle.", "The gradient at Cu1 didn't settle, since its Vzz of about −0.80 changes by 0.44 on a coarser mesh of k-points.", "At Cu2, Vzz = −8.78 at 73° to its shortest bond (to Cl) and η = 0.30, so ⁶³Cu has C_Q = 46.7 MHz and its NQR line at 23.7 MHz.", "By Löwdin's projections, Cu2's d orbitals hold 9.60 electrons, and dxy + dx²−y² − (dxz + dyz)/2 − dz² is −0.32, with z along the axis of Vzz. These counts move charge from anions to cations, so they compare only between sites with like neighbours, and to about 0.03 electron. A positive imbalance makes Vzz more positive, but uneven p orbitals, which aren't counted, often outweigh it.", "Vzz at other sites: K −1.04, Cl1 +10.6, Cl2 +17.0, Cl3 +10.5.", "At another element's site that isn't called unsure, a coarser mesh of k-points may change the gradient by up to a quarter, or by 0.04 × 10²¹ V/m² where it is small.", "The remaining notes are on the crystal's structure and ground state.", "The magnetic order is undecided, since the lowest states are too close to rank with confidence.", "The electrons with a U may settle in several states, and this is the lowest that a search found in this cell.", "The crystal comes out as a metal with its U, which suits insulators: a U favours moments, and an order of charges or orbitals that would open a gap can be missed."]}, "run_times": {"this_property": ["r²SCAN+U+rVV10 single point with electric field gradients, 2 runs (18 atoms, spin-polarised): 2.8 min (240 k-points) and 4.3 min (480 k-points) on 16 vCPUs (Intel Xeon).", "r²SCAN+U+rVV10 single point (18 atoms, 288 k-points, spin-polarised): 2.1 min on 16 vCPUs (AMD EPYC).", "Together these used 2.5 vCPU-hours."]}}